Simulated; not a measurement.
{"formula": "Ag2V2O7", "space_group": "C2/m", "property": "magnetic ground state among collinear orders", "method": {"name": "r²SCAN", "program": "dft", "known_error": "On insulators without a U in our tests, it told rightly whether a magnet has a net moment or is an antiferromagnet in 124 of 135, missed measured ordered moments by 0.4 μB on average, and gave an order to 9 of 22 that really have none. Its competing phases and elements may have used any of our builds. Put on one zero, their energies agreed within 0.13 meV per atom in nine of ten, but about one magnetic run in fifty ended in another state."}, "notes": ["The moments are spins alone, and a site's is that within a sphere whose radius is about 0.4 of its atom's shortest bond.", "A label such as O3 counts that element's sites, in the structure's order."], "caution": "Some of these results are doubtful; see the notes after them.", "structure": {"cell": {"a": 6.946, "b": 8.706, "c": 5.022, "beta": 96.55}, "sites": [["Ag", "4g", 0, 0.3104, 0], ["V", "4i", 0.2383, 0, 0.4144], ["O", "2c", 0, 0, 0.5], ["O", "4i", 0.3824, 0, 0.7078], ["O", "8j", 0.2338, 0.3353, 0.766]], "relaxed_in": "r²SCAN", "starting_structure": "a calculated one from the Alexandria database"}, "values": {"magnetic_order": "antiferromagnetic", "kind_of_order_is_decided_in_this_method": true, "net_moment_μB_per_formula_unit": 0.0, "site_moments_μB": {"Ag": [0.31, -0.31], "O3": [0.06, -0.06]}, "list_of_orders": [{"order": "the ground state's order (spins opposed in all of the Ag–Ag pairs at 3.31 Å and all at 3.64 Å)", "energy_meV_per_magnetic_atom": -21}, {"order": "spins opposed in all of the Ag–Ag pairs at 3.31 Å and none at 3.64 Å", "energy_meV_per_magnetic_atom": -5.6}, {"order": "no moments", "energy_meV_per_magnetic_atom": 0}]}, "ground_state": {"method": "r²SCAN", "program": "dft", "energy_above_hull_meV_per_atom": 89}, "notes_on_the_results": {"notes": ["By their coarse meshes of k-points, the list's energies can be several meV off.", "Another structure of this formula, one built by analogy with a form of Cu₂V₂O₇, in space group C2/c, lies 36 meV per atom below the crystal.", "Spins are opposed in all of the Ag–Ag pairs at 3.30 Å and in all at 3.63 Å. The spins form alternating (110) layers, 2.0 to 3.4 Å apart.", "This is the lowest state found from nine collinear starts. The list's distances and energies, per Ag, are from rougher runs with fewer k-points, on the structure relaxed from parallel spins. With the two compared states relaxed and with the full k-points, this state lies 22 meV per Ag below the state without moments.", "Without a U, the gap in r²SCAN of a compound with moments on an open d shell can be several times too narrow."]}}